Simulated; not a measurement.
{"formula": "Sr2CoRuO6", "space_group": "C2/m", "property": "magnetic ground state among collinear orders", "method": {"name": "r²SCAN+U (U = 2.3 eV on Co)", "program": "dft", "known_error": "On oxides and halides with a U in our tests, it told rightly whether a magnet has a net moment or is an antiferromagnet in 158 of 184, missed measured ordered moments by 0.3 μB on average, and gave an order to 10 of 11 that really have none. Its competing phases and elements may have used one too. Put on one zero, their energies agreed within 0.13 meV per atom in nine of ten, but about one magnetic run in fifty ended in another state."}, "notes": ["The moments are spins alone, and a site's is that within a sphere whose radius is about 0.4 of its atom's shortest bond. That holds only a third to three quarters of a 4d or 5d ion's spin.", "A label such as O3 counts that element's sites, in the structure's order.", "With a U, an order of the d orbitals can distort a crystal far more than it really does."], "caution": "Some of these results are doubtful; see the notes after them.", "structure": {"cell": {"a": 7.903, "b": 8.01, "c": 5.456, "beta": 136.12}, "sites": [["Sr", "4h", 0, 0.2493, 0.5], ["Co", "2a", 0, 0, 0], ["Ru", "2b", 0, 0.5, 0], ["O", "4g", 0, 0.2575, 0], ["O", "4i", 0.2135, 0, 0.4904], ["O", "4i", 0.2884, 0, 0.0636]], "relaxed_in": "r²SCAN+U (U = 2.3 eV on Co)", "starting_structure": "a calculated one from the Alexandria database"}, "values": {"magnetic_order": "antiferromagnetic", "kind_of_order_is_decided_in_this_method": false, "net_moment_μB_per_formula_unit": 0.0, "site_moments_μB": {"Co": [2.92, -2.92], "Ru": [1.46, -1.46], "O3": [0.22, -0.22], "O2": [0.12, -0.12], "O1": [0.21, -0.21]}, "list_of_orders": [{"order": "spins opposed in half of the Co–Ru pairs at 3.90 Å, half at 3.93 Å and all of the Co–Co pairs at 5.48 Å", "energy_meV_per_magnetic_atom": -48}, {"order": "spins opposed in half of the Co–Ru pairs at 3.90 Å, half at 3.93 Å and none of the Co–Co pairs at 5.48 Å", "energy_meV_per_magnetic_atom": -44}, {"order": "the ground state's order (spins opposed in half of the Co–Ru pairs at 3.90 Å, none at 3.93 Å and all of the Co–Co pairs at 5.48 Å)", "energy_meV_per_magnetic_atom": -36}, {"order": "parallel spins", "energy_meV_per_magnetic_atom": 0}, {"order": "Co opposed to Ru (spins opposed in all of the Co–Ru pairs at 3.90 Å, all at 3.93 Å and none of the Co–Co pairs at 5.48 Å)", "energy_meV_per_magnetic_atom": 13.9}]}, "ground_state": {"method": "r²SCAN+U", "program": "dft", "energy_above_hull_meV_per_atom": 0}, "notes_on_the_results": {"notes": ["By their coarse meshes of k-points, the list's energies can be several meV off.", "Spins are opposed in all of the Co–Ru pairs at 3.78 Å and in none at 3.95 Å. The spins form alternating (001) layers, 3.8 Å apart. The pairs that O bridges at over 140° are Co–O–Ru at 3.78 Å (165°), all opposed; and Co–O–Ru at 3.95 Å (166°) and 4.01 Å (180°), all parallel.", "This is the lowest state found from ten collinear starts. The list's distances and energies, per Co or Ru atom, are from rougher runs with fewer k-points, on the structure relaxed from parallel spins. With the two compared states relaxed and with the full k-points, this state lies 89 meV per Co or Ru atom below parallel spins. The order that is lowest in the list ends 14.8 meV per Co or Ru atom above this one. The list leaves out further states, from −21 up. In the list, the state at 0 is a metal.", "This order ends lower than in the list, after a relaxation that strains the crystal by up to 3.3% and shifts atoms by up to 0.18 Å.", "The electrons with a U may settle in several states, and this is the lowest that a search found in this cell. The orbitals with a U have less symmetry than the starting structure, and the atoms were free to follow.", "The crystal has moments on Ru, which has no U, and in our tests on such compounds the gap in r²SCAN+U was typically a third of HSE06's.", "The ground state leaves out spin–orbit coupling, which is strong on Ru, and can change or remove the moments, and with them the order and any gap."]}}